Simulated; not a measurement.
{"fragment": "Ti(CH3)2Cp2", "formula": "TiC12H16", "covered_by": "CH3*, 14 in the cell, or 7.7 a nm²", "abbreviations": {"Cp": "cyclopentadienyl, C5H5"}, "face": "C54-TiSi₂(111)", "about": "Part of a network of reactions for the thermal atomic layer deposition of TiSi2 on itself. The slab was cut from the crystal at rev-vdW-DF2's lattice (a = 4.805, b = 8.267, c = 8.541 Å), and is 6.9 Å thick, with its lowest 42% of atoms held and Si outermost. In rev-vdW-DF2 it had the lowest surface energy of 26 endings of 9 low-index faces that aren't polar, each in its smallest cell, at chemical potentials midway between those of the film's equilibria with its two neighbouring solids. In rev-vdW-DF2's tests of this slab with Cl, CO and an adatom, a finer k-mesh than the energies' moved an energy of adsorption by up to 0.01 eV (1.1%), a wider cell (where the site was the same) by 0.006 eV (0.5%), and more held layers by 0.04 eV (3.5%), where the percentages are of those energies' mean size. The film is taken to be this form of the crystal, though it may grow in another, or be amorphous.", "method": "Plane-wave PAW DFT in our DFT code. rev-vdW-DF2 made the structures and vibrations, from starts that learned potentials proposed, and r²SCAN+rVV10, optB88-vdW and RPBE are single points on those structures. optB88-vdW is close kin to rev-vdW-DF2, so their agreement shows little. RPBE has no dispersion, so it binds large fragments too weakly, to the slab and to each other. A star marks what is adsorbed. Energies are electronic, with no zero-point energy unless they say so. PET-MAD ran with D3 dispersion. The slab is Ti32Si64, with its lowest 40 atoms held, in a cell of 1.82 nm² by 27.5 Å, with a dipole correction. Its k-mesh is 2×2 shifted for structures and 2×2 shifted for energies, which are extrapolated from a Gaussian smearing of 0.2 eV. Each energy had a search for lower electronic states. rev-vdW-DF2's also tested for a magnet, and the other methods have spin only where it found one. In a bond or a structure the slab's atoms are marked (s) and the layer's (l), and z is from the slab's highest atom under the layer alone. Atoms count as bonded within 1.22 times the sum of their covalent radii plus 0.1 Å, and hollows of different stacking aren't told apart. Wavenumbers are with the slab held still, so by the reduced mass the stretch of a bond to one of its atoms is too low, by up to about half where that atom is much the lighter. The layer is held still too, so the stretch of a heavy atom's bond to one of its light atoms can be several times too low. The layer's copies are spectators, and whatever the equation names is added to them. Every structure has that same count, which stay whole on the slab but are arranged anew, and its energy is taken against the layer alone, as its own search arranged it, which needn't be the lowest way. What is added can squeeze the spectators into the rest of a small cell, which can cost more than on a wide face at this coverage. Only a metal atom that is added, bare or in a complex, may bond to spectators, and not if one of its ligands is their like. Any other bond to one counts as another species, and so as another step. Whether such a layer would form, or last at a process's temperature, isn't tested here.", "the_layer_alone_in_rev-vdW-DF2": {"copies_by_their_bonds": {"C to 1 Si": 12, "C to 1 Si; H to 1 Ti": 2}, "it_rebuilds_the_face": "It moves atoms of the slab by up to about 0.9 Å."}, "known_errors": ["Against 9 binding energies of H, O and small molecules on Ru, Rh and Ir, derived from measurements, the mean absolute error was 0.33 eV (29% of the mean size) in rev-vdW-DF2, 0.49 (43%) in r²SCAN+rVV10, 0.33 (29%) in optB88-vdW and 0.29 (25%) in RPBE. In rev-vdW-DF2, all of them were too strong. RPBE's error is mostly that of NH₃ and two alkanes, which it binds too weakly or not at all. In rev-vdW-DF2, 7 differences between them of over 0.2 eV (0.61 on average) were 25% off, and 100% had the right sign. So rev-vdW-DF2 missed our pass mark (0.2 eV and 25%, with differences under 50% off and 85% right in sign). Trends between faces are barely tested. No measured case had a halogen, a precursor or a large ligand, or was on Mo or a compound.", "In all 26 whole reactions that were checked against tabulated enthalpies (of metal halides, carbonyls and RuO₄), all four methods put the way from the gaseous precursor to the film too far uphill, by a mean 1.6 to 1.9 eV a molecule (47% to 57% of the mean size). Their spread doesn't show this error, and how it's shared among the steps is unknown.", "That check is of clean faces. Among spectators only two values were checked, water's binding among O on Ru and CO's barrier to burning among O on Rh (with 0.44 of a layer, against the measured 0.5), and the mean absolute error was 0.18 eV (20% of the mean size) in rev-vdW-DF2, 0.33 (37%) in r²SCAN+rVV10, 0.18 (21%) in optB88-vdW and 0.27 (30%) in RPBE. These are too few for a pass.", "A lower arrangement may exist. A fragment that is no step's reactant has seldom had such a start.", "Of 161 random states and tops on covered faces, a search twice as long from another seed found one lower by over 0.1 eV for 29 (18%), by 1.12 eV at most, and only a higher one for 25. It found one for 1 of the 2 that had none.", "In 14 random cases with no spin in the narrower cells, VASP's r²SCAN+rVV10 gave the saddles' heights over their two ends within 0.008 eV of this program's on average (1.0% of their mean size), and 0.04 eV at worst."], "search": "The learned potential PET-MAD relaxed 112 starts, and then 64 changes to the lowest. The starts brought the free molecule down onto the layer or into a hole in it, or took its poses from the clean face, so a lower form may lie behind a barrier. Some were set aside, as one of the slab's atoms left its site (31 starts). Another learned potential relaxed the lowest again. DFT relaxed 4 of the proposed structures.", "reaction": "Ti(CH3)2Cp2(g) → Ti(CH3)2Cp2*", "its_energy_eV": {"covered": {"rev-vdW-DF2": -0.58, "r²SCAN+rVV10": -0.63, "optB88-vdW": -0.8, "RPBE": 0.48, "range": "1.28 eV, 206% of their mean size (0.22 eV without RPBE)", "signs": "differ, but only by RPBE's"}, "clean": {"rev-vdW-DF2": -0.67, "r²SCAN+rVV10": -0.7, "optB88-vdW": -0.81, "RPBE": 0.37}}, "rise_from_the_clean_face_eV": {"rev-vdW-DF2": 0.1, "r²SCAN+rVV10": 0.08, "optB88-vdW": 0.0, "RPBE": 0.12, "range": "0.12 eV, of values near zero (0.10 eV without RPBE)", "signs": "too near zero to tell"}, "in_rev-vdW-DF2": {"bonded": "it lies clear of the slab", "bonded_on_the_clean_face": "no bond to the slab", "bonds_to_the_slab_Å": "none, and the nearest contact is 3.81 Å", "own_bonds_Å": {"Ti1–C2": 2.17, "Ti1–C6": 2.17, "Ti1–C10": 2.38, "Ti1–C12": 2.42, "C10–C12": 1.42, "Ti1–C14": 2.44, "C12–C14": 1.42, "Ti1–C16": 2.42, "C14–C16": 1.42, "Ti1–C18": 2.38, "C10–C18": 1.42, "C16–C18": 1.41, "Ti1–C20": 2.38, "Ti1–C22": 2.39, "C20–C22": 1.42, "Ti1–C24": 2.42, "C22–C24": 1.41, "Ti1–C26": 2.43, "C24–C26": 1.42, "Ti1–C28": 2.42, "C20–C28": 1.42, "C26–C28": 1.41}, "bader_charge_e": -0.01, "bader_charges_e": {"Ti1": 1.71, "C2": -0.37, "C6": -0.37, "C10": -0.15, "C12": -0.11, "C14": -0.11, "C16": -0.12, "C18": -0.15, "C20": -0.15, "C22": -0.14, "C24": -0.11, "C26": -0.11, "C28": -0.11}, "work_function_eV": {"the_layer_alone": 3.83, "with_it": 3.91}, "wavenumbers_cm-1": "27 34 39 41 50 60 73 95 161 192 197 208 223 238 241 247 271 286 302 322 404 460 469 522 526 590 594 601 602 668 687 792 800 803 805 808 816 831 832 834 838 883 895 901 903 1008 1011 1013 1016 1052 1058 1060 1061 1107 1122 1134 1135 1250 1253 1366 1369 1372 1374 1390 1397 1399 1403 1432 1434 1436 1438 2918 2927 2994 3000 3008 3015 3134 3135 3137 3141 3147 3152 3153 3158 3163 3168", "to_the_nearest_spectators_Å": ["H21–H(l) 2.25", "H19–H(l) 2.26", "H17–H(l) 2.39"], "structure_Å": "Ti1 0.00 0.00 5.17; C2 0.81 0.13 7.18; H3 1.88 0.36 7.13; H4 0.29 0.93 7.73; H5 0.69 -0.80 7.77; C6 0.57 2.04 4.68; H7 0.10 2.72 5.40; H8 1.66 2.15 4.74; H9 0.26 2.35 3.67; C10 0.66 -2.16 4.43; H11 0.05 -3.03 4.67; C12 1.75 -1.68 5.18; H13 2.11 -2.08 6.12; C14 2.28 -0.55 4.50; H15 3.09 0.08 4.86; C16 1.52 -0.35 3.33; H17 1.68 0.45 2.60; C18 0.52 -1.34 3.28; H19 -0.21 -1.48 2.48; C20 -2.18 -0.18 4.24; H21 -2.31 -0.39 3.18; C22 -2.09 -1.15 5.28; H23 -2.13 -2.23 5.15; C24 -1.97 -0.45 6.50; H25 -1.85 -0.91 7.48; C26 -1.98 0.93 6.22; H27 -1.85 1.73 6.95; C28 -2.12 1.10 4.83; H29 -2.16 2.05 4.30; H(l) -2.07 -1.34 1.16; H(l) -0.66 0.51 1.52; H(l) 2.15 2.73 2.10"}, "notes_on_the_results": {"doubts": ["Ti(CH3)2Cp2*, with the layer, moves an atom of the slab by about 0.88 Å, so it doesn't simply lie on the face as that was cut."]}, "run_times": ["a search for a fragment's layers with the learned potential PET-MAD (224 atoms): 9,991 s on 16 vCPUs (Intel Xeon).", "anneals by molecular dynamics, and relaxations with a learned potential, and not DFT (152 atoms): 114 s on one shared H100.", "relaxations with a learned potential, and not DFT, 2 runs (152 to 181 atoms): 2 to 3 s each on one shared H100.", "rev-vdW-DF2 relaxation of a slab in our DFT code, 8 runs (152 to 181 atoms): 168 to 1,268 s each on 16 vCPUs (AMD EPYC, Intel Xeon).", "rev-vdW-DF2 single point on a slab in our DFT code, with a search for lower electronic states, 4 runs (152 to 181 atoms): 94 to 267 s each on 16 vCPUs (AMD EPYC, Intel Xeon).", "a search for a fragment's poses with the learned potential PET-MAD (125 atoms): 930 s on 16 vCPUs (AMD EPYC).", "a search for a fragment's poses among spectators with the learned potential PET-MAD (181 atoms): 2,405 s on 16 vCPUs (Intel Xeon).", "r²SCAN+rVV10 single point on a slab in our DFT code, with a search for lower electronic states, 2 runs (152 to 181 atoms): 127 to 439 s each on 16 vCPUs (AMD EPYC, Intel Xeon).", "optB88-vdW single point on a slab in our DFT code, with a search for lower electronic states, 2 runs (152 to 181 atoms): 63 to 64 s each on 16 vCPUs (AMD EPYC, Intel Xeon).", "RPBE single point on a slab in our DFT code, with a search for lower electronic states, 2 runs (152 to 181 atoms): 45 to 47 s each on 16 vCPUs (Intel Xeon).", "rev-vdW-DF2 force constants of an adsorbate by finite differences in our DFT code, 5 runs (181 atoms): 857 to 2,883 s each on 16 vCPUs (AMD EPYC, Intel Xeon)."]}